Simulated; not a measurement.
{"formula": "Sc5ZrGa6", "space_group": "Cmmm", "property": "orbital make-up of the electronic states", "method": {"name": "r²SCAN, with Löwdin's projections of the states", "program": "our DFT code", "known_error": "In our tests on 61 crystals, our DFT code and VASP agreed within 0.05 eV on a centre and 1 point on a share nine times in ten, but another choice of orbitals often changes a share by 10 to 60% of itself, and typically moves a centre by 0.1 eV, or by 0.3 for an early metal's d and 0.7 for a metal's p."}, "notes": ["Our DFT code projects the states on free atoms' orbitals, made orthogonal by Löwdin's method, and our own script averages over energy, so counts and shares are approximate.", "A shell's centre is the mean energy of the middle 80% of its filled states, over all its element's atoms, and its marks are the means around their 10% and 90% points. Its count includes its share of the bonds, so a formally empty shell has one too.", "Energies are from the Fermi level, and states are counted down to −17 eV. A shell may have gaps between its marks, so its centre is a mean and needn't be a level. Weight in a distant band can pull a mark far out, and the centre too.", "Densities of states are of both spins, and are converged to about 5%, except beside narrow peaks and in dips. Those at the Fermi level are averaged over about 0.1 eV, so beside a steep edge they take in its tail.", "The rest of the states lies in shells that aren't named, such as most elements' outer s, or in no orbital, as between the atoms. Most metals' empty p shells aren't projected on, so their neighbours' counts and shares take in part of that weight.", "The d shell of Sc is wide enough to take in part of the neighbours' states, so its weight in the filled states and at the Fermi level can be too high."], "structure": {"cell": {"a": 4.73, "b": 14.162, "c": 6.694}, "sites": [["Sc", "2a", 0, 0, 0], ["Sc", "4i", 0, 0.3321, 0], ["Sc", "4j", 0, 0.3354, 0.5], ["Zr", "2d", 0, 0, 0.5], ["Ga", "4l", 0, 0.5, 0.2457], ["Ga", "8n", 0, 0.1676, 0.2501]], "relaxed_in": "r²SCAN", "starting_structure": "a calculated one from the Alexandria database"}, "values": {"filled_shells": {"Sc 3d": {"electrons_per_atom": 1.9, "centre_eV": -2.12, "lower_mark_eV": -6.1, "upper_mark_eV": -0.4}, "Zr 4d": {"electrons_per_atom": 3.2, "centre_eV": -2.22, "lower_mark_eV": -6.1, "upper_mark_eV": -0.5}, "Ga 4s": {"electrons_per_atom": 1.2, "centre_eV": -6.94, "lower_mark_eV": -8.7, "upper_mark_eV": -3.7}, "Ga 4p": {"electrons_per_atom": 2.3, "centre_eV": -2.93, "lower_mark_eV": -6.6, "upper_mark_eV": -1.1}}, "states_at_the_fermi_level_per_eV_per_atom": 0.52, "mean_states_per_eV_per_atom_in_ranges_from_the_fermi_level": {"−1.5 to 0 eV": 0.45, "−0.3 to 0 eV": 0.35, "0 to 0.3 eV": 0.74, "0 to 1.5 eV": 1.11}, "shares_at_the_fermi_level_percent": {"Sc 3d": 57, "Zr 4d": 15, "Ga 4p": 14, "Ga 4s": 6, "the rest": 8}, "states_at_the_fermi_level_per_eV_per_atom_of_its_element": {"Sc 3d": 0.71, "Zr 4d": 0.95, "Ga 4s": 0.059, "Ga 4p": 0.15}}, "ground_state": {"method": "r²SCAN", "program": "our DFT code", "energy_above_hull_meV_per_atom": 92, "magnetic_order": "none"}, "notes_on_the_results": {"notes": ["Within 1.5 eV of the Fermi level the density of states, per eV and atom and averaged over about 0.1 eV, is highest (1.52) at +0.60 eV. Within 1.5 eV of the Fermi level it is lowest (0.28) at −0.15 eV."]}, "run_times": {"this_property": ["Our DFT code, r²SCAN single point with density of states (12 atoms, 384 k-points, 2,250-point k-mesh for the density of states): 46 s on 16 vCPUs (AMD EPYC)."]}}